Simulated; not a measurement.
{"formula": "SiAs", "space_group": "Cmc2_1", "property": "one free layer's structure and bands, and the energy to peel it off the crystal", "method": {"name": "r²SCAN+rVV10, with HSE06 for the gap that is marked so", "program": "dft", "known_error": "In our tests its exfoliation energies lay within the wide scatter of measurements for three crystals and 35% under the one measurement for a fourth, the gaps of 11 monolayers were on average a fifth narrower than tunnelling spectra give on a substrate (which itself narrows them), and the ionisation energies of three dichalcogenides were within 0.15 eV of the usual values on a substrate, so that with the narrow gaps their affinities came out 0.4 to 0.6 eV too large, while wide-gap BN's ionisation energy was 1.5 eV too small. Those tests were all without HSE06."}, "notes": ["Here k is in the reciprocal vectors of the layer's cell.", "The layer's values leave out spin–orbit coupling.", "The layer was relaxed with about 14 Å of vacuum between its images, keeping its symmetry, and wasn't tested for distortions or unstable vibrations. Its cell is converged to about 0.3% by its stress, with any steps made between relaxations in fixed cells.", "The space group and the ground state are the bulk crystal's, as are the sizes of the errors in the later notes, though their warnings about the method hold for the layer too.", "The remaining notes are on the crystal's structure and ground state.", "The gap in r²SCAN+rVV10 is typically 20 to 30% too narrow, by our tests."], "caution": "Some of these results are doubtful; see the notes after them.", "values": {"exfoliation_energy_meV_per_Å2": 16.6, "exfoliation_energy_meV_per_atom": 54, "layer_band_gap_eV": 2.02, "layer_gap_is_direct": false, "layer_least_direct_gap_eV": 2.15, "layer_valence_top_at": "k = (0, 0.5)", "layer_conduction_bottom_at": "Γ", "layer_band_gap_hse06_eV": 2.4, "layer_ionisation_energy_eV": 5.72, "layer_electron_affinity_eV": 3.7, "layer_magnetic_order": "none", "layer_thickness_between_outermost_nuclei_Å": 4.8, "layer_strain_when_freed_percent": {"least": -0.5, "greatest": -0.2}, "layer_spacing_in_the_crystal_Å": 7.1, "shortest_contact_between_layers_Å": 3.79}, "structure": {"free_layer": {"layer_group_in_its_standard_setting": "c2/m11", "cell": {"a": 3.657, "b": 10.719, "gamma": 99.82}, "columns": ["element", "x", "y", "height_Å"], "atoms": [["Si", 0.8188, 0.6377, -1.272], ["Si", 0.1784, 0.3568, -1.065], ["Si", 0.4467, 0.8934, -0.302], ["Si", 0.5533, 0.1066, 0.302], ["Si", 0.8216, 0.6432, 1.065], ["Si", 0.1812, 0.3623, 1.272], ["As", 0.2711, 0.5422, -2.402], ["As", 0.9284, 0.8568, -1.786], ["As", 0.6136, 0.2273, -1.733], ["As", 0.3864, 0.7727, 1.733], ["As", 0.0716, 0.1432, 1.786], ["As", 0.7289, 0.4578, 2.402]], "relaxed_in": "r²SCAN+rVV10"}, "bulk_crystal": {"cell": {"a": 3.664, "b": 21.223, "c": 14.201}, "sites": [["Si", "4a", 0, 0.0619, 0], ["Si", "4a", 0, 0.1684, 0.0415], ["Si", "4a", 0, 0.2037, 0.6096], ["Si", "4a", 0, 0.2062, 0.4454], ["Si", "4a", 0, 0.434, 0.9318], ["Si", "4a", 0, 0.4365, 0.0961], ["As", "4a", 0, 0.0011, 0.1432], ["As", "4a", 0, 0.1134, 0.3521], ["As", "4a", 0, 0.2293, 0.8984], ["As", "4a", 0, 0.3129, 0.6458], ["As", "4a", 0, 0.3437, 0.1893], ["As", "4a", 0, 0.4569, 0.3956]], "relaxed_in": "r²SCAN+rVV10", "starting_structure": "a guess, made by putting other elements into another crystal's structure, and relaxing or resizing it with learned potentials"}}, "ground_state": {"method": "r²SCAN+rVV10", "program": "dft", "energy_above_hull_meV_per_atom": 0, "magnetic_order": "none"}, "notes_on_the_results": {"notes": ["Where the edges lie is less sure than the gap, since other valleys may come close.", "In HSE06, by the DFT code, at the same positions and without spin–orbit coupling, the layer's gap is 2.40 eV, indirect by 0.11 eV. The crystal's gap in HSE06 is 1.86 eV.", "The shortest contact between the crystal's layers is As–As, which may be partly a chemical bond, unlike those in the van der Waals crystals of our tests."]}, "run_times": {"this_property": ["r²SCAN+rVV10 single point, 3 runs: from 16 s (12 atoms, 21 k-points, cell with vacuum) to 42 s (24 atoms, 42 k-points) on 4 vCPUs (AMD EPYC), summing to 77 s.", "r²SCAN+rVV10 single point, 7 runs (24 atoms, 42 k-points): 18 to 19 s each on 16 vCPUs (AMD EPYC), summing to 2.1 min.", "r²SCAN+rVV10 relaxation in a fixed cell, 4 runs (12 atoms, 21 k-points, cell with vacuum): from 9 s (4 steps) to 13 s (5 steps) on 16 vCPUs (AMD EPYC), summing to 45 s.", "r²SCAN+rVV10 single point with band energies, 2 runs (12 atoms, 21 k-points, cell with vacuum): 9 s (bands at 15 k-points) and 16 s (bands at 47 k-points) on 16 vCPUs (AMD EPYC).", "HSE06 single point with band energies, 2 runs (20 k-points, bands at 2 k-points): 32 s (12 atoms) and 37 s (24 atoms) on 32 vCPUs (AMD EPYC).", "Together these used 95 vCPU-minutes."]}}